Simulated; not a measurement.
{"material": "amorphous SiO₂/largely crystalline HfO₂ with an oxide layer of 75% Ti and 25% Ce", "family": "dipole layers between amorphous silica and largely crystalline hafnia", "design": {"dopant": "Ti", "codopant": "Ce", "share": 25}, "added_cations_1e14_per_cm2": {"Ce": 1.81, "Ti": 5.44}, "method": "Learned potentials made this structure. NEP89 quenched the two films, and PET-MAD relaxed them, and then, with every mass set to 25 u, melted the middle of the stack at 5000 K, held it at 3200 K for 4.5 ps, cooled it to 1400 K in 9 ps and then to 100 K, and relaxed it. r²SCAN at 500 eV (PAW, Γ point, dipole correction) then relaxed it for up to 12 steps, towards 0.12 eV/Å. Atoms tagged 0 stayed where the potentials put them, and those tagged 2 moved as one body. The undoped stacks' and crystalline oxides' values were calculated beforehand in the DFT code, with the same PAW files. A threshold shift is the vacuum step of a blank, which is the same stack with a layer of HfO₂, less this stack's.", "check_against_measurements": "This method missed its check: for six elements, differences between mean shifts were 0.32 V off, where 0.25 was allowed and predicting no change gives 0.44. That supports a large change's direction, and not its size. The other quantities are unchecked. No measured shift was compared for Ce. Measured with Ti alone, in other stacks: about +0.25 V for 1 nm of its oxide (Maeng et al., Applied Physics Letters 96, 082905, 2010).", "limits": "There is no silicon channel, gate metal or fixed charge, and the layer was put at the interface by hand. The potentials have no explicit long-range electrostatics. PET-MAD's energies favour large dipoles more than r²SCAN's do, so it probably exaggerates differences between layers. The slab's free faces can set its gap. The melt's height is fixed by an assumed volume for each oxide, which the added thickness mostly repeats.", "note": "This is one small glass. Its step scatters from glass to glass by 0.6 to 1.2 V, depending on the layer, so only the mean of many is a prediction. A state's shares are as the DFT code divides it among the atoms, and another division would give other shares.", "zero_of_the_shifts": "The blank only adds HfO₂ to HfO₂, which should shift nothing, yet its vacuum step lies 0.26 ± 0.05 V from that of the stack with no layer, for an unknown cause. So the zero of these shifts is unsure by about that much, and those from the blank were mostly more negative than the measured ones.", "threshold_shift_of_all_cells_V": {"mean": -0.278, "standard_error": 0.061, "cells": 122, "mean_from_the_stack_with_no_layer": -0.015}, "r2SCAN": {"vacuum_step_hafnia_less_silica_eV": -1.13, "slab_gap_eV": 1.266, "highest_filled_state_shares": {"O": 0.95, "Si": 0.0, "Hf": 0.05, "Ce": 0.0, "Ti": 0.0}, "lowest_empty_state_shares": {"O": 0.04, "Si": 0.0, "Hf": 0.0, "Ce": 0.96, "Ti": 0.0}, "threshold_shift_V": 0.104, "largest_force_left_eV_per_angstrom": 0.075, "dopants": {"Ce": {"effective_coordination_number": 4.91, "oxygen_bond_angstrom": 2.218, "share_of_its_oxygens_on_Si": 0.27, "share_of_its_oxygens_on_Hf": 0.64}, "Ti": {"effective_coordination_number": 4.26, "oxygen_bond_angstrom": 1.871, "share_of_its_oxygens_on_Si": 0.19, "share_of_its_oxygens_on_Hf": 0.52}}, "Si_O_Si_bridges": 44, "oxygens_on_one_Si": 8, "O_O_bonds": 0}, "structure_from_the_learned_potentials": {"cell_angstrom": [10.5, 10.5, 29.0], "elements": "O Si O Si O O O O O O Si O Si O O O O Si O Si O O O Si O O Si O O O O Si Si Si O O Si O Si O O O O O O O Si Si Si O Si O Si Si O Si O O O O Si O Si Si O O O O O O Si O O Hf O O O O O O O Hf O O Hf O O Hf Hf Hf Hf O O O O O Hf O O O O O Hf O Hf Hf Hf O Hf O Hf Hf O O O Hf O Hf Hf O O O O Hf O O O O O O Hf O O Hf O O Hf O O Hf Hf O O O Ce Ti Ti O O O O O Ti O O O O O O O O Ce O O O Ti Ti Ti", "tags": "100011000101101101011011100110011111000111001110001001111000010000000100112112122211122211122211212112212121122112112112212212222112221121122211111111111111111111111111", "positions_angstrom": [[4.578, 9.09, 13.705], [8.499, 0.38, 6.41], [6.005, 5.307, 8.003], [9.253, 5.872, 6.945], [6.086, 0.148, 12.129], [6.887, 3.947, 9.98], [2.183, 1.842, 8.191], [8.112, 10.235, 7.854], [0.698, 2.908, 6.271], [4.925, 6.876, 10.181], [9.8, 2.844, 7.118], [10.138, 6.079, 10.472], [1.012, 1.871, 9.329], [5.594, 0.103, 7.384], [1.66, 3.051, 10.329], [6.254, 8.09, 11.974], [1.512, 9.627, 7.86], [6.278, 7.745, 10.398], [10.091, 1.973, 8.454], [9.193, 7.206, 9.778], [4.293, 3.8, 9.647], [7.318, 10.379, 5.398], [6.667, 1.039, 9.699], [3.018, 4.022, 10.608], [6.94, 1.335, 15.73], [7.854, 5.862, 6.113], [1.434, 7.113, 6.096], [0.264, 9.656, 12.328], [2.727, 8.225, 9.827], [1.994, 0.681, 5.831], [9.397, 4.352, 7.484], [3.553, 7.816, 13.751], [10.072, 10.043, 10.936], [7.083, 3.959, 11.6], [9.168, 6.972, 12.592], [3.21, 7.377, 12.231], [5.011, 2.874, 6.195], [5.503, 6.865, 5.895], [4.252, 7.87, 5.903], [6.296, 9.014, 9.39], [4.184, 6.53, 14.52], [0.65, 0.606, 10.273], [9.069, 6.907, 8.209], [4.816, 9.271, 5.187], [9.749, 8.718, 10.04], [2.628, 5.589, 10.415], [7.174, 0.962, 11.251], [2.5, 8.381, 8.251], [2.096, 2.129, 6.587], [8.59, 2.023, 6.388], [3.38, 6.995, 10.683], [5.71, 4.23, 5.614], [5.738, 3.947, 8.879], [9.755, 5.573, 11.982], [7.196, 2.387, 11.965], [6.009, 9.302, 12.998], [0.447, 4.78, 12.75], [1.685, 7.072, 7.716], [0.053, 6.23, 5.977], [9.991, 10.393, 6.104], [1.025, 9.971, 6.33], [5.33, 8.472, 16.734], [6.66, 10.376, 8.566], [6.28, 5.552, 6.402], [3.852, 8.416, 7.37], [5.303, 1.534, 5.313], [3.381, 3.003, 6.161], [5.571, 2.79, 7.74], [1.128, 8.597, 5.501], [7.246, 9.236, 14.042], [5.718, 0.02, 5.761], [2.946, 6.941, 5.41], [0.473, 3.159, 15.572], [9.273, 9.356, 18.862], [6.355, 9.27, 21.993], [1.151, 5.331, 20.156], [4.645, 5.281, 20.119], [6.352, 4.023, 21.994], [8.069, 3.838, 16.329], [8.105, 3.697, 23.805], [8.105, 8.948, 23.806], [4.603, 5.137, 22.288], [3.12, 9.532, 18.345], [0.875, 0.083, 20.105], [9.978, 1.768, 19.805], [9.853, 9.271, 21.99], [1.111, 1.255, 23.753], [8.103, 10.386, 22.28], [0.837, 1.308, 16.448], [2.698, 0.909, 19.494], [7.709, 4.216, 18.31], [9.857, 1.296, 21.799], [4.605, 1.255, 23.752], [2.851, 4.024, 21.995], [8.267, 9.319, 17.243], [6.55, 5.915, 17.85], [4.605, 10.385, 22.281], [8.321, 7.742, 19.605], [1.102, 3.695, 23.813], [5.487, 2.909, 14.27], [5.927, 4.754, 12.412], [6.354, 6.547, 21.803], [2.853, 7.801, 23.384], [8.028, 5.295, 20.128], [2.853, 2.548, 23.38], [8.125, 10.262, 15.56], [9.854, 2.55, 23.381], [0.281, 7.875, 18.686], [0.675, 9.718, 14.24], [1.099, 8.948, 23.807], [1.104, 5.135, 22.287], [9.912, 6.35, 19.675], [6.066, 0.395, 18.138], [2.856, 1.301, 21.792], [8.082, 2.653, 19.555], [2.868, 4.172, 19.643], [4.6, 3.695, 23.808], [6.302, 6.607, 19.745], [10.152, 4.837, 16.161], [9.857, 4.02, 21.994], [8.097, 1.258, 23.75], [1.338, 2.659, 19.8], [1.11, 6.507, 23.756], [1.102, 10.387, 22.279], [2.904, 4.067, 14.638], [2.858, 6.551, 21.8], [2.852, 9.275, 21.998], [9.853, 6.547, 21.803], [8.106, 6.507, 23.758], [1.689, 1.054, 14.372], [5.998, 1.68, 19.58], [6.352, 1.297, 21.794], [4.605, 8.944, 23.806], [6.355, 7.799, 23.385], [9.561, 8.602, 14.884], [8.399, 0.118, 20.134], [9.854, 7.803, 23.382], [4.59, 0.172, 20.148], [9.769, 0.656, 15.009], [6.352, 2.55, 23.378], [8.106, 5.137, 22.285], [4.604, 6.504, 23.762], [6.103, 3.034, 17.864], [3.674, 6.597, 17.182], [2.017, 8.062, 17.102], [6.411, 3.001, 15.975], [8.454, 7.341, 14.21], [2.741, 4.114, 17.698], [7.652, 6.945, 10.229], [1.018, 9.75, 16.383], [1.344, 5.945, 16.226], [9.646, 5.028, 18.11], [4.99, 9.442, 18.281], [2.373, 1.427, 17.61], [2.223, 8.354, 14.522], [9.972, 1.011, 17.957], [5.431, 8.259, 19.522], [3.366, 3.703, 12.176], [9.233, 5.89, 14.895], [8.541, 4.52, 11.931], [4.115, 2.561, 19.676], [1.498, 3.023, 13.422], [6.838, 6.833, 15.05], [5.084, 4.714, 15.844], [8.651, 0.286, 11.236], [4.688, 4.363, 13.79], [5.562, 6.691, 16.232], [3.096, 5.075, 16.276]]}, "structure_after_r2SCAN": {"cell_angstrom": [10.5, 10.5, 29.0], "elements": "O Si O Si O O O O O O Si O Si O O O O Si O Si O O O Si O O Si O O O O Si Si Si O O Si O Si O O O O O O O Si Si Si O Si O Si Si O Si O O O O Si O Si Si O O O O O O Si O O Hf O O O O O O O Hf O O Hf O O Hf Hf Hf Hf O O O O O Hf O O O O O Hf O Hf Hf Hf O Hf O Hf Hf O O O Hf O Hf Hf O O O O Hf O O O O O O Hf O O Hf O O Hf O O Hf Hf O O O Ce Ti Ti O O O O O Ti O O O O O O O O Ce O O O Ti Ti Ti", "tags": "100011000101101101011011100110011111000111001110001001111000010000000100112112122211122211122211212112212121122112112112212212222112221121122211111111111111111111111111", "positions_angstrom": [[4.625, 9.107, 13.71], [8.499, 0.38, 6.41], [6.005, 5.307, 8.003], [9.253, 5.872, 6.945], [6.111, 0.166, 12.132], [6.897, 3.946, 9.972], [2.183, 1.842, 8.191], [8.112, 10.235, 7.854], [0.698, 2.908, 6.271], [4.949, 6.882, 10.198], [9.8, 2.844, 7.118], [10.16, 6.071, 10.453], [1.014, 1.877, 9.325], [5.594, 0.103, 7.384], [1.668, 3.061, 10.324], [6.298, 8.11, 11.983], [1.512, 9.627, 7.86], [6.302, 7.753, 10.408], [10.091, 1.973, 8.454], [9.212, 7.206, 9.775], [4.298, 3.804, 9.65], [7.318, 10.379, 5.398], [6.679, 1.04, 9.698], [3.023, 4.031, 10.608], [7.029, 1.365, 15.739], [7.854, 5.862, 6.113], [1.434, 7.113, 6.096], [0.312, 9.679, 12.325], [2.742, 8.229, 9.825], [1.994, 0.681, 5.831], [9.397, 4.352, 7.484], [3.606, 7.83, 13.746], [10.098, 10.041, 10.932], [7.117, 3.959, 11.586], [9.223, 6.968, 12.592], [3.237, 7.405, 12.228], [5.011, 2.874, 6.195], [5.503, 6.865, 5.895], [4.252, 7.87, 5.903], [6.307, 9.016, 9.394], [4.258, 6.547, 14.498], [0.663, 0.606, 10.258], [9.069, 6.907, 8.209], [4.816, 9.271, 5.187], [9.785, 8.71, 10.044], [2.643, 5.601, 10.425], [7.203, 0.963, 11.242], [2.5, 8.381, 8.251], [2.096, 2.129, 6.587], [8.59, 2.023, 6.388], [3.401, 7.006, 10.685], [5.71, 4.23, 5.614], [5.738, 3.947, 8.879], [9.792, 5.572, 11.965], [7.248, 2.392, 11.953], [6.058, 9.322, 13.008], [0.486, 4.782, 12.733], [1.685, 7.072, 7.716], [0.053, 6.23, 5.977], [9.991, 10.393, 6.104], [1.025, 9.971, 6.33], [5.453, 8.499, 16.75], [6.66, 10.376, 8.566], [6.28, 5.552, 6.402], [3.852, 8.416, 7.37], [5.303, 1.534, 5.313], [3.381, 3.003, 6.161], [5.571, 2.79, 7.74], [1.128, 8.597, 5.501], [7.292, 9.277, 14.053], [5.718, 0.02, 5.761], [2.946, 6.941, 5.41], [0.565, 3.188, 15.559], [9.365, 9.385, 18.892], [6.433, 9.322, 21.994], [1.224, 5.374, 20.154], [4.726, 5.333, 20.119], [6.43, 4.075, 21.996], [8.152, 3.87, 16.33], [8.183, 3.749, 23.806], [8.183, 9.001, 23.807], [4.681, 5.19, 22.289], [3.205, 9.556, 18.32], [0.938, 0.118, 20.084], [10.055, 1.821, 19.811], [9.931, 9.324, 21.991], [1.189, 1.307, 23.754], [8.181, 10.438, 22.281], [0.91, 1.339, 16.46], [2.776, 0.949, 19.485], [7.79, 4.257, 18.319], [9.935, 1.349, 21.8], [4.683, 1.307, 23.753], [2.929, 4.077, 21.996], [8.411, 9.347, 17.242], [6.633, 5.961, 17.851], [4.683, 10.437, 22.282], [8.404, 7.79, 19.613], [1.18, 3.747, 23.814], [5.542, 2.958, 14.302], [5.967, 4.757, 12.404], [6.432, 6.6, 21.804], [2.931, 7.853, 23.386], [8.101, 5.342, 20.126], [2.931, 2.6, 23.381], [8.208, 10.284, 15.565], [9.932, 2.603, 23.382], [0.369, 7.899, 18.684], [0.738, 9.739, 14.23], [1.177, 9.0, 23.808], [1.182, 5.188, 22.288], [9.994, 6.38, 19.68], [6.184, 0.417, 18.154], [2.934, 1.353, 21.794], [8.164, 2.708, 19.568], [2.952, 4.205, 19.67], [4.678, 3.747, 23.81], [6.372, 6.654, 19.754], [10.221, 4.85, 16.179], [9.935, 4.072, 21.995], [8.175, 1.31, 23.751], [1.423, 2.695, 19.813], [1.188, 6.56, 23.758], [1.18, 10.44, 22.281], [2.976, 4.105, 14.64], [2.936, 6.603, 21.802], [2.93, 9.328, 21.999], [9.931, 6.599, 21.804], [8.184, 6.559, 23.759], [1.759, 1.082, 14.349], [6.082, 1.711, 19.583], [6.43, 1.35, 21.795], [4.683, 8.997, 23.807], [6.433, 7.851, 23.386], [9.627, 8.649, 14.856], [8.487, 0.171, 20.134], [9.932, 7.855, 23.383], [4.662, 0.212, 20.138], [9.849, 0.681, 15.01], [6.43, 2.602, 23.379], [8.184, 5.189, 22.286], [4.682, 6.557, 23.763], [6.191, 3.07, 17.866], [3.756, 6.649, 17.152], [2.087, 8.093, 17.115], [6.495, 3.021, 15.987], [8.519, 7.366, 14.207], [2.821, 4.16, 17.72], [7.676, 6.952, 10.241], [1.116, 9.789, 16.375], [1.416, 5.969, 16.257], [9.724, 5.06, 18.114], [5.087, 9.473, 18.29], [2.454, 1.467, 17.603], [2.275, 8.36, 14.523], [10.053, 1.1, 17.945], [5.491, 8.305, 19.558], [3.381, 3.712, 12.174], [9.358, 5.972, 14.945], [8.571, 4.528, 11.923], [4.197, 2.599, 19.664], [1.566, 3.043, 13.433], [6.911, 6.827, 15.02], [5.147, 4.761, 15.867], [8.673, 0.272, 11.238], [4.753, 4.42, 13.81], [5.665, 6.711, 16.254], [3.166, 5.105, 16.294]]}, "run_times": ["melt and quench of 2 cells with the learned potential PET-MAD, 64 runs (168 atoms): 2,931 to 5,860 s each on 4 vCPUs (AMD EPYC).", "r²SCAN relaxation, 128 runs (168 atoms): 215 to 11,271 s each on 16 vCPUs (AMD EPYC, Intel Xeon).", "HSE06 single point, 4 runs (168 atoms): 455 to 694 s each on 16 vCPUs (AMD EPYC)."]}